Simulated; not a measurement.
{"material": "amorphous Sn₆₀In₄₀ oxide", "family": "amorphous oxide semiconductors", "design": {"base": "In", "second": "Sn", "second_percent": 60, "third": null, "third_percent": 0, "fourth": null, "fourth_percent": 0}, "nominal_atomic_percent": {"In": 14.29, "O": 64.29, "Sn": 21.43}, "method": "One cell of this glass, which learned potentials quenched from the melt and DFT then relaxed. One cell's values scatter about the glass's. Springs kept the hot anions from pairing. So fast a quench leaves more disorder than a real glass has, and the composition may really crystallise or unmix. VASP then calculated the cells in r²SCAN+rVV10 at one k-point, without spin. A cell counts as relaxed if no force is over 0.15 eV/Å. A learned potential proposes how the ions follow a strain or a field, and directions in which it slides are pinned. That can leave one cell's modulus a fifth too high. The moduli are Voigt's averages, an upper bound. Neighbours are counted within 1.32 times the cation's usual distance to its three nearest anions, and their means are over the cations. The mean bond length averages each kind of bond's median. The formation energy is from the elements' crystals and molecules, whose runs had their own cutoff and k-meshes, with no correction. The electrons' responses are plain r²SCAN's. ε∞ is from our DFT code, by perturbation theory on a 3×3×3 mesh, with the cells as VASP had relaxed them. The ions' part of κ is VASP's, with Born charges from a finite field at one k-point. The spectrum is VASP's, of independent electrons on a 3×3×3 mesh, with the empty bands raised by HSE06's shift. Tauc's line is fitted where α is 30,000 to 200,000 per cm, and no gap is given where it ends well below the cells' lowest transitions. The index is at 633 nm, from our DFT code's ε∞, with that spectrum's dispersion.", "check_against_measurements": {"summary": "Against measurements on dense films and bulk glasses of oxides and oxynitrides, this method's mean error, and its root-mean-square error in a change, were: density 1% low and 5% (45 cases); Young's modulus 18% low and 21% (29 cases); index 1% high and 3% (34 cases); dielectric constant κ 3% low and 37% (76 cases); Tauc gap 13% low and 23% (31 cases, and 1 with no value). Over amorphous materials of all sorts, they were 1% high and 2% for 50 bond lengths, and 1% high and 13% for 53 coordination numbers. No formation energy or thermal conductivity was compared. Those cases had ε∞ from VASP's finite field at one k-point, so the index and κ with our DFT code's ε∞ haven't been compared with measurements.", "properties": {"density": {"bar": "met", "least_change_taken_as_resolved": "12%"}, "Young's modulus": {"bar": "missed, with an error in a change of 21% (23% among films), against a bar of 11% and 64% for predicting no change", "least_change_taken_as_resolved": "26%"}, "refractive index": {"bar": "missed, with an error in a change of 4.1% among films, against a bar of 3.5% and 19% for predicting no change", "least_change_taken_as_resolved": "7%"}, "dielectric constant κ": {"bar": "missed, with an error in a change of 37% (45% among films), against a bar of 15% and 90% for predicting no change", "least_change_taken_as_resolved": "57%"}, "mean bond length": {"bar": "missed, with an error in a change of 2.7% among films, against a bar of 2% and 22% for predicting no change", "least_change_taken_as_resolved": "4%"}, "mean coordination number": {"bar": "missed, with an error in a change of 13% (15% among films), against a bar of 10% and 69% for predicting no change", "least_change_taken_as_resolved": "17%"}}}, "atoms_in_the_cell": {"In": 14, "O": 63, "Sn": 21}, "density_g_per_cm3": 6.742, "youngs_modulus_gpa": 119.228, "mean_coordination": 5.8, "mean_bond_length_angstrom": 2.105, "formation_energy_ev_per_atom": -1.768, "static_dielectric_constant": 15.114, "refractive_index": 2.161, "bulk_modulus_gpa": 114.817, "shear_modulus_gpa": 44.926, "electronic_dielectric_constant": 4.396, "hse06_gap_between_levels_at_gamma_ev": 2.095, "failures": [], "structure_from_the_learned_potential": {"cubic_cell_side_angstrom": 10.808, "positions_angstrom": {"In": [[3.88, 2.945, 10.391], [2.194, 1.734, 2.956], [10.506, 6.148, 0.997], [3.594, 10.465, 0.916], [2.94, 6.24, 1.18], [4.12, 1.988, 5.608], [9.346, 1.818, 8.19], [9.459, 4.996, 5.216], [0.173, 10.018, 1.257], [0.174, 5.516, 8.89], [6.636, 9.616, 3.154], [1.896, 0.663, 9.036], [7.804, 4.398, 0.085], [5.425, 6.9, 9.858]], "O": [[0.881, 7.593, 8.086], [0.646, 4.189, 5.158], [3.833, 7.922, 0.031], [2.257, 6.395, 5.723], [2.911, 0.557, 4.621], [8.808, 8.986, 8.043], [4.621, 0.463, 6.958], [8.832, 3.279, 3.995], [5.567, 2.788, 9.104], [5.471, 2.077, 3.974], [6.53, 2.933, 1.103], [7.679, 0.513, 8.021], [3.805, 7.495, 8.133], [8.174, 1.066, 5.228], [3.997, 4.461, 0.996], [7.069, 9.219, 5.208], [9.981, 10.203, 3.188], [2.493, 9.733, 8.006], [10.39, 4.34, 10.6], [1.143, 1.206, 1.255], [7.545, 5.139, 8.925], [10.36, 3.529, 7.686], [3.289, 3.699, 6.427], [10.715, 1.051, 9.537], [7.97, 8.215, 2.332], [8.714, 5.374, 1.743], [10.244, 0.294, 6.765], [2.91, 6.992, 3.146], [8.447, 2.517, 10.017], [9.659, 6.74, 9.865], [10.748, 7.995, 1.892], [0.444, 1.543, 4.239], [7.783, 4.286, 6.264], [7.26, 7.819, 9.951], [5.248, 5.517, 6.073], [9.773, 8.742, 5.488], [2.14, 9.929, 2.42], [4.725, 5.182, 8.758], [4.687, 9.757, 2.596], [1.702, 9.788, 10.539], [6.243, 5.852, 0.718], [0.028, 6.628, 4.346], [1.916, 4.94, 8.08], [8.121, 6.531, 4.405], [5.718, 7.39, 3.484], [1.845, 1.472, 6.995], [1.926, 2.727, 9.78], [7.528, 0.63, 2.636], [1.629, 9.09, 5.239], [6.745, 7.231, 7.28], [5.718, 9.587, 8.575], [8.991, 10.406, 0.243], [5.933, 2.649, 6.537], [4.427, 8.489, 5.435], [6.472, 0.221, 10.524], [3.87, 1.794, 1.58], [1.248, 5.126, 2.077], [3.889, 0.721, 9.871], [9.521, 2.09, 1.616], [1.521, 6.573, 10.486], [3.102, 3.622, 3.616], [9.829, 6.242, 6.989], [6.269, 4.55, 3.462]], "Sn": [[2.229, 8.175, 9.433], [7.053, 2.986, 4.857], [7.081, 6.26, 2.507], [6.312, 7.193, 5.372], [9.592, 8.17, 3.536], [0.523, 7.544, 6.162], [7.8, 1.34, 0.769], [7.756, 9.693, 9.636], [1.358, 3.412, 6.882], [0.137, 2.493, 0.114], [1.851, 5.34, 3.965], [4.973, 3.361, 2.442], [3.223, 8.91, 3.782], [9.341, 1.324, 3.53], [6.232, 4.302, 7.646], [8.475, 10.143, 6.345], [5.641, 0.851, 8.675], [8.388, 6.973, 8.355], [3.535, 5.688, 7.131], [4.28, 9.306, 7.222], [1.085, 0.199, 5.594]]}}, "structure_relaxed_by_dft": {"cubic_cell_side_angstrom": 10.796, "positions_angstrom": {"In": [[3.874, 2.942, 10.378], [2.207, 1.712, 2.946], [10.495, 6.136, 0.994], [3.618, 10.412, 0.888], [2.951, 6.245, 1.181], [4.114, 1.974, 5.596], [9.311, 1.855, 8.164], [9.444, 4.982, 5.217], [0.178, 10.008, 1.248], [0.173, 5.5, 8.874], [6.631, 9.64, 3.177], [1.876, 0.661, 9.018], [7.771, 4.4, 0.087], [5.412, 6.913, 9.843]], "O": [[0.866, 7.589, 8.077], [0.647, 4.177, 5.152], [3.83, 7.972, 0.038], [2.254, 6.383, 5.72], [2.919, 0.516, 4.609], [8.803, 8.977, 8.041], [4.629, 0.455, 6.942], [8.829, 3.276, 3.987], [5.567, 2.783, 9.096], [5.472, 2.043, 3.962], [6.511, 2.93, 1.107], [7.661, 0.517, 8.012], [3.797, 7.486, 8.133], [8.167, 1.06, 5.217], [3.98, 4.453, 1.002], [7.043, 9.216, 5.228], [9.994, 10.199, 3.194], [2.479, 9.725, 7.967], [10.378, 4.338, 10.586], [1.143, 1.211, 1.251], [7.537, 5.137, 8.915], [10.36, 3.549, 7.681], [3.298, 3.695, 6.413], [10.684, 1.078, 9.509], [7.949, 8.217, 2.357], [8.694, 5.371, 1.739], [10.233, 0.305, 6.761], [2.895, 6.993, 3.143], [8.408, 2.525, 9.993], [9.65, 6.732, 9.858], [10.73, 7.988, 1.878], [0.46, 1.543, 4.236], [7.804, 4.227, 6.292], [7.255, 7.813, 9.955], [5.256, 5.51, 6.074], [9.753, 8.738, 5.481], [2.143, 9.912, 2.391], [4.724, 5.173, 8.757], [4.693, 9.732, 2.584], [1.677, 9.786, 10.502], [6.215, 5.861, 0.725], [0.026, 6.619, 4.33], [1.923, 4.937, 8.075], [8.1, 6.51, 4.418], [5.689, 7.363, 3.487], [1.85, 1.469, 6.977], [1.923, 2.728, 9.755], [7.538, 0.639, 2.633], [1.617, 9.066, 5.224], [6.728, 7.229, 7.286], [5.71, 9.564, 8.578], [8.986, 10.395, 0.244], [5.917, 2.638, 6.532], [4.416, 8.474, 5.428], [6.456, 0.214, 10.526], [3.876, 1.773, 1.568], [1.246, 5.111, 2.074], [3.88, 0.711, 9.843], [9.514, 2.096, 1.603], [1.537, 6.569, 10.472], [3.104, 3.608, 3.617], [9.812, 6.24, 6.976], [6.263, 4.53, 3.47]], "Sn": [[2.216, 8.174, 9.413], [7.05, 2.959, 4.856], [7.064, 6.253, 2.514], [6.303, 7.185, 5.369], [9.588, 8.169, 3.526], [0.518, 7.532, 6.15], [7.788, 1.346, 0.765], [7.752, 9.685, 9.631], [1.368, 3.409, 6.874], [0.145, 2.499, 0.115], [1.848, 5.333, 3.959], [4.962, 3.35, 2.448], [3.216, 8.913, 3.777], [9.349, 1.335, 3.518], [6.228, 4.289, 7.642], [8.466, 10.135, 6.349], [5.632, 0.847, 8.666], [8.378, 6.966, 8.351], [3.538, 5.676, 7.125], [4.28, 9.293, 7.213], [1.084, 0.188, 5.588]]}}, "run_times": ["melt and quench on the learned potential PET-MAD-S 1.6, 6 runs (98 atoms): 6,487 to 17,999 s each on 4 vCPUs (AMD EPYC).", "r²SCAN response to a field in our DFT code, 4 runs (98 atoms): 29 to 35 s each on one H100."]}